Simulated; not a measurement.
{"formula": "K3CrF6", "space_group": "Fm-3m", "property": "magnetic ground state among collinear orders", "method": {"name": "r²SCAN+U (U = 1 eV on Cr)", "program": "dft", "known_error": "On oxides and halides with a U in our tests, it told rightly whether a magnet has a net moment or is an antiferromagnet in 158 of 184, missed measured ordered moments by 0.3 μB on average, and gave an order to 10 of 11 that really have none. Its competing phases and elements may have used one too. Put on one zero, their energies agreed within 0.13 meV per atom in nine of ten, but about one magnetic run in fifty ended in another state."}, "notes": ["The moments are spins alone, and a site's is that within a sphere whose radius is about 0.4 of its atom's shortest bond.", "In our tests on five chlorides and bromides, the gap in r²SCAN with a U was up to 1.5 eV too narrow. We have tested no fluoride, whose gap may be several eV too narrow."], "caution": "Some of these results are doubtful; see the notes after them.", "values": {"magnetic_order": "ferromagnetic", "kind_of_order_is_decided_in_this_method": false, "net_moment_μB_per_formula_unit": 3.0, "magnetisation_T": 0.21, "site_moments_μB": {"Cr": 2.4}, "list_of_orders": [{"order": "spins opposed in 2/3 of the Cr–Cr pairs at 6.17 Å", "energy_meV_per_magnetic_atom": -0.2}, {"order": "spins opposed in half of the Cr–Cr pairs at 6.17 Å", "energy_meV_per_magnetic_atom": -0.2}, {"order": "parallel spins", "energy_meV_per_magnetic_atom": 0}, {"order": "no moments", "energy_meV_per_magnetic_atom": 3879}]}, "structure": {"cell": {"a": 8.725}, "sites": [["K", "4a", 0, 0, 0], ["K", "8c", 0.25, 0.25, 0.25], ["Cr", "4b", 0.5, 0.5, 0.5], ["F", "24e", 0.2815, 0, 0]], "relaxed_in": "r²SCAN+U (U = 1 eV on Cr)", "starting_structure": "a calculated one from the Materials Cloud three-dimensional crystals database, as copied in the data set Massive Atomic Diversity"}, "ground_state": {"method": "r²SCAN+U", "program": "dft", "energy_above_hull_meV_per_atom": 28}, "notes_on_the_results": {"notes": ["By their coarse meshes of k-points, the list's energies can be several meV off.", "The lowest orders that were compared lie within 1 meV per magnetic atom of each other, so in this method the crystal would order only below about 10 K, if at all, unless other pairs of spins couple more strongly.", "In a separate calculation of its elastic constants at 0 K, a strain lowered the structure's energy, so it came out mechanically unstable. These values are for it undistorted.", "The crystal lies 28 meV per atom above another structure of this formula, one built by analogy with a form of Na₃CrF₆, in space group P2_1/c.", "The magnetic order is undecided, since the lowest states are too close to rank with confidence. One of them has opposed spins and no net moment, and the values are for another.", "No state is clearly lower than this one, of those found from four collinear starts. The list's distances and energies, per Cr, are from rougher runs with fewer k-points, on the structure relaxed from parallel spins. With the full k-points, and relaxed only where that promised a gain, the best other state lies 0.2 meV per Cr lower. That is so slight that parallel spins are shown by convention. In the rougher runs, an opposed order at −0.2 meV per Cr has a gap in r²SCAN+U that is 0.12 eV wider than parallel spins'. In the list, the state at +3879 is a metal."]}}